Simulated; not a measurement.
{"subject": "2H-MoTe₂ with Hf on 4.17% of the Mo sites (5.4×10²⁰ cm⁻³)", "series": ["Dopants on 4.17% of the Mo sites of 2H-MoTe₂ (5.4×10²⁰ cm⁻³)", "Hf on Mo in 2H-MoTe₂"], "host": {"name": "2H-MoTe₂", "space_group": "P6_3/mmc", "conventional_vectors_ang": {"a": [3.542, 0.0, 0.0], "b": [-1.771, 3.068, 0.0], "c": [0.0, 0.0, 14.181]}, "about": "Its lattice was relaxed beforehand in our DFT code, with r²SCAN+rVV10. It's the bulk layered crystal, and not a monolayer. Where the cell has several layers, only one holds a dopant.", "conduction_edge_at": "0.58 of the way from Γ to K", "valence_edge_at": "Γ"}, "cell": {"about": "One neutral dopant in a periodic cell with the undoped lattice, so the dopants form an ordered array, all of them substitutional, with no pairs, clusters or compensating defects. It doesn't show whether so much can be dissolved, or how much of it would be active in a real sample. In particular, one neutral dopant can't form a negative DX centre by taking another's electron.", "formula": "Mo23Te48Hf", "nearest_dopants_apart_ang": 12.3, "vectors_ang": [[0.0, 12.271, 0.0], [-10.627, 6.135, 0.0], [0.0, 0.0, 14.181]]}, "structure": {"method": "r²SCAN+rVV10 in VASP 6.6.1 (our patched build), on a k-mesh of 3×3×3, through Γ, with our own optimiser. PBEsol first relaxed 6 starts with no symmetry in a cell of 72 atoms: the dopant on its site, with its neighbours moved out or in, with a bond broken in either of two ways, and shaken. r²SCAN+rVV10 then relaxed the lowest few there, each with the symmetry that it nearly had, and the best once more with no symmetry and a bond stretched. A form with less symmetry is taken only if it's lower by about 0.03 eV. In r²SCAN+rVV10, a dopant whose valence differs from the replaced atom's began with a moment, and unless one is given lost it, or was lower without it. A hybrid's own relaxation, which wasn't run, might trap a carrier that this leaves free.", "site": "Mo site, beside 6 Te", "point_group": "mm2", "keeps_the_site's_symmetry": false, "dopant's_move_ang": 0.04, "bonds_ang": ["Te 2.814", "Te 2.814", "Te 2.814", "Te 2.814", "Te 2.838", "Te 2.838"], "moment_bohr_magnetons": 1.98, "the_replaced_atom's_bonds_ang": ["Te 2.722", "Te 2.722", "Te 2.722", "Te 2.722", "Te 2.722", "Te 2.722"], "atoms_near_the_dopant_ang": ["Hf 0.000 0.000 0.000", "Te -1.862 -1.035 1.839", "Te -1.862 -1.035 -1.838", "Te 1.862 -1.035 1.839", "Te 1.862 -1.035 -1.838", "Te 0.000 2.183 -1.814", "Te 0.000 2.183 1.814", "Mo -1.784 -3.078 0.000", "Mo 1.784 -3.077 0.000", "Mo 3.644 -0.033 0.000", "Mo -3.644 -0.034 0.000", "Mo -1.775 3.232 0.000", "Mo 1.775 3.233 0.000"], "other_forms": [{"energy_over_it_eV": 0.06, "site": "Mo site, beside 6 Te", "point_group": "-6m2", "keeps_the_site's_symmetry": true, "dopant's_move_ang": 0.0, "bonds_ang": ["Te 2.821", "Te 2.821", "Te 2.821", "Te 2.821", "Te 2.821", "Te 2.821"], "moment_bohr_magnetons": 1.96}], "notes": ["Another site or form lies close, and the other methods might prefer it."]}, "lattice_strain": {"no_result": "It's left out, as this cell's k-mesh is too coarse. "}, "bands": {"method": "Each method is a self-consistent run in VASP 6.6.1 (our patched build) on the structure above, with a Gaussian smearing of 0.08 eV and no spin–orbit coupling. Our own script unfolds its orbitals by projecting them on the host's Bloch states. A doped cell's band edge is where most of the weight of the host's edge state has gone, so the dopant's own states may lie in the gap beyond it. Where the dopant splits degenerate states, an edge or valley is the mean of those that fold onto one k-point of the cell. Changes are from the same cell with no dopant, and an edge's own shift is against the mean potential at the cores of the host's atoms beyond the dopant's neighbours. A share on an atom is that of the weight within all the atoms' spheres. Carriers count as free where over half of their orbital (or 35%, if that gives a whole number of them) lies on the host's few states nearest the edge, or nearly all on its nearest dozen, and the edge itself holds some. Two filled orbitals that share one such state evenly count as one. The plane waves reach 330 eV, with the PAW files Hf_pv, Mo_sv and Te_GW. Levels are from the doped cell's valence edge, and their ranges are over the k-points that were run. The dopant's own are the states with over a quarter of their weight on it, within the energies that were looked at. For these levels, an edge that isn't well defined is taken as the undoped cell's, aligned by the potential at the cores, or, in a cell with no free carriers or partly filled band, as its lowest empty level, if that is higher.", "known_error": "Which of a dopant's carriers are bound, and its own levels, weren't checked against measurements, and one dopant in a cell can't be a mixture of charge states. Mo on 6.25% of In₂O₃'s In sites has no free electrons here in HSE06, though measured Mo-doped films have 2 to 5×10²⁰ cm⁻³. In our tests on F in ZnO and Al in Si, a cutoff of 620 eV with finer grids moved the meta-GGAs' change of gap, Fermi level and mass by at most 1%. For Al in 54 atoms of Si, a finer k-mesh moved HSE06's by 3%, 1% and under 1%. The array's shape matters. For 147 dopants in two shapes of cell, scaled to one concentration, r²SCAN's change of gap differed by a median of 0.012 eV (28% of it), and for one in ten by over 0.04 eV, or more than its own size. ", "r²SCAN, a meta-GGA": {"k_mesh": "3×3×3, through Γ", "spin": "It was started with a moment, and the array's moments are all parallel. An edge's level is the two spins' mean.", "outcome": "The dopant mixes so strongly with the host's valence band that its holes are neither clearly free nor clearly bound, so they are given no number, Fermi level or mass.", "moment_bohr_magnetons": {"cell": 1.98, "in_the_dopant's_sphere": 0.09, "in_its_neighbours'": -0.04}, "undoped_gap_eV": 0.878, "conduction_edge": {"shift_eV": 0.03, "weight_kept_percent": 92, "on_the_dopant_percent": 0.6, "split_in_the_majority_spin_between": [{"shift_eV": -0.218, "weight_percent": 15}, {"shift_eV": 0.0, "weight_percent": 31}, {"shift_eV": 0.06, "weight_percent": 44}], "minority_spin_over_majority_eV": 0.062}, "valence_edge": {"note": "It isn't well defined, since the dopant spreads its weight over levels that lie well apart.", "split_in_the_minority_spin_between": [{"shift_eV": -0.316, "weight_percent": 15}, {"shift_eV": 0.019, "weight_percent": 28}, {"shift_eV": 0.233, "weight_percent": 48}]}, "gap_between_the_cell's_filled_and_empty_bands_at_the_k_points_run_eV": 0.143, "next_valleys": [{"band": "conduction", "at": "K", "from_the_edge_when_undoped_eV": 0.139, "change_eV": 0.017}, {"band": "valence", "at": "K", "from_the_edge_when_undoped_eV": 0.071, "change_eV": null}], "impurity_bands_in_the_gap": [{"spin": "minority", "mean_eV": 0.21, "range_eV": [0.16, 0.27], "filled_percent": 1, "on_the_dopant_percent": 7, "on_its_neighbours_percent": 8, "can_hold_electrons": 2}, {"spin": "majority", "mean_eV": 0.79, "range_eV": [0.62, 0.89], "filled_percent": 0, "on_the_dopant_percent": 1, "on_its_neighbours_percent": 5, "can_hold_electrons": 1}], "energies_looked_at_eV": [-1.1, 1.8]}, "TASK, a meta-GGA made for band gaps": {"k_mesh": "3×3×3, through Γ", "spin": "It was started with a moment, and the array's moments are all parallel. An edge's level is the two spins' mean.", "outcome": "It gives no free carriers.", "moment_bohr_magnetons": {"cell": 2.0, "in_the_dopant's_sphere": 0.11, "in_its_neighbours'": -0.17}, "undoped_gap_eV": 1.085, "gap_change_eV": -0.063, "conduction_edge": {"shift_eV": 0.026, "weight_kept_percent": 90, "on_the_dopant_percent": 0.5, "split_in_the_majority_spin_between": [{"shift_eV": -0.392, "weight_percent": 7}, {"shift_eV": -0.056, "weight_percent": 18}, {"shift_eV": 0.011, "weight_percent": 51}, {"shift_eV": 0.066, "weight_percent": 7}], "minority_spin_over_majority_eV": 0.082}, "valence_edge": {"shift_eV": 0.089, "weight_kept_percent": 69, "on_the_dopant_percent": 2.5, "split_in_the_minority_spin_between": [{"shift_eV": -0.286, "weight_percent": 20}, {"shift_eV": -0.134, "weight_percent": 8}, {"shift_eV": 0.047, "weight_percent": 37}, {"shift_eV": 0.358, "weight_percent": 32}], "minority_spin_over_majority_eV": 0.208}, "gap_between_the_cell's_filled_and_empty_bands_at_the_k_points_run_eV": 0.276, "next_valleys": [{"band": "conduction", "at": "K", "from_the_edge_when_undoped_eV": 0.027, "change_eV": 0.028}, {"band": "valence", "at": "K", "from_the_edge_when_undoped_eV": 0.038, "change_eV": -0.053}], "impurity_bands_in_the_gap": [{"spin": "minority", "mean_eV": 0.27, "range_eV": [0.23, 0.33], "filled_percent": 0, "on_the_dopant_percent": 7, "on_its_neighbours_percent": 7, "can_hold_electrons": 2}, {"spin": "majority", "mean_eV": 0.73, "range_eV": [0.55, 0.82], "filled_percent": 0, "on_the_dopant_percent": 1, "on_its_neighbours_percent": 7, "can_hold_electrons": 1}], "energies_looked_at_eV": [-1.1, 1.9], "notes": ["The cell's own gap is narrower than that between these edges, since other states lie between them."]}, "LAK, a meta-GGA made for gaps and bonding": {"k_mesh": "3×3×3, through Γ", "spin": "It was started with a moment, and the array's moments are all parallel. An edge's level is the two spins' mean.", "outcome": "It gives no free carriers.", "moment_bohr_magnetons": {"cell": 2.0, "in_the_dopant's_sphere": 0.08, "in_its_neighbours'": -0.1}, "undoped_gap_eV": 0.942, "gap_change_eV": -0.05, "conduction_edge": {"shift_eV": 0.03, "weight_kept_percent": 91, "on_the_dopant_percent": 0.6, "split_in_the_majority_spin_between": [{"shift_eV": -0.281, "weight_percent": 12}, {"shift_eV": -0.014, "weight_percent": 24}, {"shift_eV": 0.051, "weight_percent": 52}], "minority_spin_over_majority_eV": 0.071}, "valence_edge": {"shift_eV": 0.08, "weight_kept_percent": 71, "on_the_dopant_percent": 2.4, "split_in_the_minority_spin_between": [{"shift_eV": -0.307, "weight_percent": 16}, {"shift_eV": -0.147, "weight_percent": 9}, {"shift_eV": 0.033, "weight_percent": 34}, {"shift_eV": 0.324, "weight_percent": 37}], "minority_spin_over_majority_eV": 0.213}, "gap_between_the_cell's_filled_and_empty_bands_at_the_k_points_run_eV": 0.237, "next_valleys": [{"band": "conduction", "at": "K", "from_the_edge_when_undoped_eV": 0.172, "change_eV": 0.011}, {"band": "valence", "at": "K", "from_the_edge_when_undoped_eV": 0.025, "change_eV": -0.041}], "impurity_bands_in_the_gap": [{"spin": "minority", "mean_eV": 0.23, "range_eV": [0.19, 0.3], "filled_percent": 0, "on_the_dopant_percent": 8, "on_its_neighbours_percent": 7, "can_hold_electrons": 2}, {"spin": "majority", "mean_eV": 0.71, "range_eV": [0.54, 0.8], "filled_percent": 0, "on_the_dopant_percent": 1, "on_its_neighbours_percent": 6, "can_hold_electrons": 1}], "energies_looked_at_eV": [-1.1, 1.8], "notes": ["The cell's own gap is narrower than that between these edges, since other states lie between them."]}, "no_result": {"HSE06": "It wasn't run in this cell."}, "agreement": "The methods that give one agree on the number of free carriers. At the undoped lattice the gap narrows in TASK and LAK."}, "run_times": ["PBEsol relaxation of a doped cell in VASP, 6 runs (72 atoms): 964 to 1,937 s each on 16 vCPUs (AMD EPYC, Intel Xeon).", "r²SCAN+rVV10 relaxation of a doped cell in VASP, 4 runs (72 atoms): 1,164 to 6,260 s each on 32 vCPUs (Intel Xeon).", "r²SCAN bands of the doped cell in VASP (72 atoms): 2,014 s on 32 vCPUs (AMD EPYC).", "r²SCAN bands of the undoped cell in VASP (72 atoms): 879 s on 32 vCPUs (AMD EPYC).", "r²SCAN bands of the undoped cell with carriers in a uniform background in VASP (72 atoms): 822 s on 32 vCPUs (Intel Xeon).", "TASK bands of the doped cell in VASP (72 atoms): 1,102 s on 32 vCPUs (AMD EPYC).", "TASK bands of the undoped cell in VASP (72 atoms): 557 s on 32 vCPUs (Intel Xeon).", "TASK bands of the undoped cell with carriers in a uniform background in VASP (72 atoms): 1,565 s on 32 vCPUs (Intel Xeon).", "LAK bands of the doped cell in VASP (72 atoms): 1,941 s on 32 vCPUs (AMD EPYC).", "LAK bands of the undoped cell in VASP (72 atoms): 752 s on 32 vCPUs (Intel Xeon).", "LAK bands of the undoped cell with carriers in a uniform background in VASP (72 atoms): 1,118 s on 32 vCPUs (AMD EPYC).", "r²SCAN+rVV10 stress of the doped cell in VASP (72 atoms): 8,061 s on 32 vCPUs (AMD EPYC).", "r²SCAN+rVV10 stress of the undoped cell in VASP (72 atoms): 2,081 s on 32 vCPUs (Intel Xeon)."]}